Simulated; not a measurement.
{"formula": "Bi2Ga4O9", "space_group": "Pbam", "property": "electric field gradients and quadrupole couplings", "method": {"name": "r²SCAN", "program": "dft", "known_error": "In our tests on 74 crystals, 83 quadrupole couplings of various elements lay typically 10% from the measured ones, and within 25% four times in five, though small ones can be far off."}, "notes": ["The gradients are for atoms at rest. Vzz is the tensor's principal value of largest size. A coupling is the size of eQVzz/h, for the isotope's tabulated quadrupole moment Q (Stone, IAEA, INDC(NDS)-0833, 2021, and for Bi arXiv:2503.19488). A site's number counts its element's sites in the structure's order. The gradients are calculated with harder PAW data than usual, which can change the gradients at elements other than Bi by about a tenth.", "Spin–orbit coupling is left out, which can move the gradients at and beside Bi. In our tests it moved some heavy elements' by next to nothing, and Bi's in Bi₂Se₃ by over half.", "The remaining notes are on the crystal's structure and ground state.", "With spin–orbit coupling a gap in r²SCAN is usually too narrow, so it needn't be nearer the real one than the gap without."], "caution": "Some of these results are doubtful; see the notes after them.", "structure": {"cell": {"a": 7.965, "b": 8.309, "c": 5.906}, "sites": [["Bi", "4g", 0.1748, 0.3297, 0], ["Ga", "4e", 0, 0, 0.2582], ["Ga", "4h", 0.1493, 0.6632, 0.5], ["O", "2d", 0, 0.5, 0.5], ["O", "4g", 0.1473, 0.0685, 0], ["O", "4h", 0.1321, 0.0927, 0.5], ["O", "8i", 0.1301, 0.7929, 0.2433]], "relaxed_in": "r²SCAN", "starting_structure": "a measured one from the Crystallography Open Database"}, "values": {"sites": {"Bi": {"Vzz_1e21_V_per_m2": -54.1, "asymmetry": 0.06, "Vzz_axis": "at 48° to its shortest bond (to O)", "isotope": "209Bi", "quadrupole_coupling_size_MHz": 552, "highest_NQR_line_MHz": 91.9}, "Ga1": {"Vzz_1e21_V_per_m2": 2.64, "asymmetry": 0.94, "isotope": "69Ga", "quadrupole_coupling_size_MHz": 10.9, "highest_NQR_line_MHz": 6.21}, "Ga2": {"Vzz_1e21_V_per_m2": -3.91, "asymmetry": 0.22, "isotope": "69Ga", "quadrupole_coupling_size_MHz": 16.2, "highest_NQR_line_MHz": 8.14}, "O1": {"Vzz_1e21_V_per_m2": 10.7, "asymmetry": 0.23, "isotope": "17O", "quadrupole_coupling_size_MHz": 6.62, "highest_NQR_line_MHz": 1.96}, "O2": {"Vzz_1e21_V_per_m2": -3.43, "asymmetry": 0.64, "isotope": "17O", "quadrupole_coupling_size_MHz": 2.12, "highest_NQR_line_MHz": 0.596}, "O3": {"Vzz_1e21_V_per_m2": -7.96, "asymmetry": 0.54, "isotope": "17O", "quadrupole_coupling_size_MHz": 4.93, "highest_NQR_line_MHz": 1.41}, "O4": {"Vzz_1e21_V_per_m2": -7.34, "asymmetry": 0.57, "isotope": "17O", "quadrupole_coupling_size_MHz": 4.54, "highest_NQR_line_MHz": 1.29}}}, "measured": ["The measured quadrupole coupling of its Bi atoms is 608.3 MHz, for ²⁰⁹Bi, at 77 K, by nuclear quadrupole resonance, on a powder (Kravchenko et al., Zeitschrift für Naturforschung A, 1998).", "The measured asymmetry of the field gradient of its Bi atoms is 0.059, at 77 K, by ²⁰⁹Bi nuclear quadrupole resonance, on a powder (Kravchenko et al., Zeitschrift für Naturforschung A, 1998)."], "ground_state": {"method": "r²SCAN", "program": "dft", "energy_above_hull_meV_per_atom": 0, "magnetic_order": "none"}, "notes_on_the_results": {"notes": ["By Löwdin's projections, Bi's p orbital along the axis of Vzz holds 0.68 electrons, and the two across it 0.48 each on average. These counts move charge from anions to cations, so they compare only between sites with like neighbours, and to about 0.03 electron. They can explain a change of tens of percent in a gradient, but no smaller one.", "Where the asymmetry is near 1, Vzz's sign and axis say little.", "The remaining notes are on the crystal's structure and ground state.", "The ground state's band edges weren't searched for again with spin–orbit coupling, so its gap with that may be too wide.", "Without spin–orbit coupling, a wide gap in r²SCAN of an oxide of Bi is typically within about 10% of the measured edge of absorption."]}, "run_times": {"this_property": ["r²SCAN single point with electric field gradients (30 atoms, 120 k-points, 800 eV cutoff): 21 s on 16 vCPUs (AMD EPYC).", "r²SCAN single point (30 atoms, 120 k-points): 16 s on 16 vCPUs (AMD EPYC).", "Together these used 9.9 vCPU-minutes."]}}